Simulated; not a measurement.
{"formula": "TaFePd14", "space_group": "P4/mmm", "property": "relaxed structure and formation energy", "method": {"name": "r²SCAN", "program": "dft", "known_error": "On magnetic metals in our tests, it missed measured formation enthalpies by 0.08 eV per atom and volumes by 2% on average. Its competing phases and elements may have used any of our builds. Put on one zero, their energies agreed within 0.13 meV per atom in nine of ten, but about one magnetic run in fifty ended in another state."}, "notes": ["A learned potential took the relaxation's first steps, and DFT finished it. No distortion of lower symmetry was looked for, except any that an order of spins or orbitals brings, so the crystal may be unstable against one.", "The values with spin–orbit coupling rest on a further run, with no atom moved and the spins started along c. All the others leave it out.", "The hull is built from a list of measured and predicted phases of these elements, in the same method. Most of those were relaxed by a learned potential and then loosely by DFT, which in a few left the potential's cell as it was.", "In our tests the cohesive energies of 22 transition metals missed by 0.4 eV per atom on average, and a compound carries its elements' errors in proportion.", "The states at the Fermi level are averaged over about 0.1 eV.", "A label such as Pd1 counts that element's sites, in the structure's order.", "The formation energy is relative to bcc Ta, ferromagnetic bcc Fe and fcc Pd (ferromagnetic in r²SCAN, unlike the real metal; the moments lower that metal by about 10 meV per Pd atom).", "Our list of phases has no other structure of this formula, so none was compared.", "r²SCAN puts the magnetic metals Cr, Fe and Co too low in energy beside many of their compounds, so one that has been made can seem unstable, most of all where that element is among its competing phases. In our tests, the formation energies of CoSb, Co₂P, Zr₂Co, HfCo₂, FeGe, FeSi and Cr₃Si lay about 0.1 to 0.2 eV per atom above measured ones, but those of Pt's alloys with Cr or Fe (CrPt₃, FePt, FePt₃ and Fe₃Pt) lay about as far below.", "r²SCAN can give a metal moments that are too large, or that the real one lacks, and can choose the wrong order."], "structure": {"cell": {"a": 5.549, "c": 7.742}, "sites": [["Ta", "1a", 0, 0, 0], ["Fe", "1c", 0.5, 0.5, 0], ["Pd", "1b", 0, 0, 0.5], ["Pd", "1d", 0.5, 0.5, 0.5], ["Pd", "2e", 0, 0.5, 0.5], ["Pd", "2f", 0, 0.5, 0], ["Pd", "8r", 0.2497, 0.2497, 0.2418]], "relaxed_in": "r²SCAN", "before_relaxation": {"source": "a calculated one from the Alexandria database", "space_group": "P4/mmm", "cell": {"a": 5.615, "c": 7.766}, "sites": [["Ta", "1a", 0, 0, 0], ["Fe", "1c", 0.5, 0.5, 0], ["Pd", "1b", 0, 0, 0.5], ["Pd", "1d", 0.5, 0.5, 0.5], ["Pd", "2e", 0, 0.5, 0.5], ["Pd", "2f", 0, 0.5, 0], ["Pd", "8r", 0.2498, 0.2498, 0.242]]}}, "values": {"formation_energy_eV_per_atom": -0.202, "energy_above_hull_meV_per_atom": 36, "cohesive_energy_eV_per_atom": 4.58, "band_gap_eV": 0.0, "states_at_fermi_level_per_eV_per_atom": 0.82, "unenhanced_sommerfeld_coefficient_mJ_per_K2_per_mol_of_atoms": 1.93, "density_g_per_cm3": 12.03, "volume_Å3_per_atom": 14.9, "magnetic_order": "ferromagnetic", "kind_of_order_is_decided_in_this_method": true, "net_moment_μB_per_formula_unit": 4.76, "formation_energy_with_spin_orbit_eV_per_atom": -0.201, "band_gap_with_spin_orbit_eV": 0.0, "states_at_fermi_level_with_spin_orbit_per_eV_per_atom": 0.83, "dimensions_of_bonding": 3, "is_polar": false, "nearest_neighbours_Å": {"Fe–Pd": 2.71, "Pd–Pd": 2.71, "Ta–Pd": 2.71}, "neighbours": {"Ta": "12 Pd (8 at 2.71 and 4 at 2.77 Å) [cuboctahedron]", "Fe": "12 Pd (8 at 2.71 and 4 at 2.77 Å) [cuboctahedron]", "Pd1, Pd2 and Pd3": "12 Pd at 2.77 to 2.80 Å [cuboctahedron]", "Pd4": "8 Pd at 2.71 Å, 2 Ta at 2.77 Å and 2 Fe at 2.77 Å [cuboctahedron]", "Pd5": "1 Ta at 2.71 Å, 10 Pd at 2.71 to 2.80 Å and 1 Fe at 2.71 Å [cuboctahedron]"}, "shortest_distances_of_other_pairs_Å": {"Ta–Fe": 3.92}, "lowest_mixture_of_other_formulas": [{"formula": "TaPd8", "space_group": "I4/mmm", "share_of_atoms": 0.562, "formation_energy_eV_per_atom": -0.328, "structure_is_from": "OQMD"}, {"formula": "FePd5", "space_group": "Cmmm", "share_of_atoms": 0.25, "formation_energy_eV_per_atom": -0.135, "structure_is_from": "Alexandria"}, {"formula": "FePd8", "space_group": "I4/mmm", "share_of_atoms": 0.188, "formation_energy_eV_per_atom": -0.104, "structure_is_from": "OQMD"}], "energy_above_that_mixture_meV_per_atom": 36}, "run_times": {"relaxation_and_ground_state": ["The learned potential PET-OMat, first guess at the structure, which DFT may not use (16 atoms): 19 s on 4 vCPUs (AMD EPYC).", "r²SCAN single point, 4 runs (16 atoms): from 24 s (36 k-points, spin-polarised) to 63 s (192 k-points, spin-polarised, light settings) on 4 vCPUs (Intel Xeon), summing to 3.1 min.", "r²SCAN single point, 11 runs (spin-polarised): from 9 s (16 atoms, 245 k-points, light settings) to 3.2 min (32 atoms, 432 k-points) on 16 vCPUs (Intel Xeon), summing to 13 min.", "r²SCAN relaxation (16 atoms, 150 k-points, spin-polarised, 5 steps): 49 s on 16 vCPUs (Intel Xeon).", "r²SCAN single point with band energies (16 atoms, 864 k-points, bands at 100 k-points, spin-polarised): 75 s on 16 vCPUs (Intel Xeon).", "r²SCAN single point with density of states (16 atoms, 72 k-points, 576-point k-mesh for the density of states, spin-polarised): 41 s on 16 vCPUs (Intel Xeon).", "r²SCAN+SOC single point with density of states (16 atoms, 72 k-points, 576-point k-mesh for the density of states): 2.2 min on 16 vCPUs (Intel Xeon).", "Together these used 4.9 vCPU-hours."]}}